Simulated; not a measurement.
{"molecule": "CoBr(CO)", "what": "The cross section and rate for the ionisation of bromo(carbonyl)cobalt by electrons, with its polarisability, in the gas", "formula": "CBrCoO", "ligands": {"CO": "carbonyl"}, "about": "Each species is calculated as one molecule in vacuum, in its lowest form found. Molecules are chosen to fill series, and some have never been made.", "series": ["The ions of MBr(CO), in the gas", "The ions of Co(CO)X, in the gas", "The ions of CoBr(CO)ₙ, in the gas"], "method": {"structure": "The lowest form found of the neutral, a triplet, from starts that the learned potential OrbMol-v2 proposed. It was relaxed in ωB97X-D3(BJ), in PySCF.", "cross_section": "The binary-encounter-Bethe (BEB) model of Kim and Rudd (Phys. Rev. A 50, 3954), a formula with no fitted constant, on the binding and kinetic energies of Hartree–Fock orbitals from PySCF 2.15.1. Those are in def2-TZVP. The level with the largest share (88%) of the orbital that ωB97X-D3(BJ)'s ion lacks is moved to ωB97M-V's vertical ionisation energy, as is any that lies above that, and the others keep Hartree–Fock's energies, which are often too deep. The rates depend strongly on those levels, so they're rougher than the peak. It's the total over all the ions that a collision gives, but leaves out excitation followed by autoionisation. Orbitals of like energies are listed together. Atoms beyond Ne have that basis uncontracted, and SBKJC core potentials, after Huo and Kim (Chem. Phys. Lett. 319, 576). Ionisation from those cores is left out.", "on_G₀W₀'s_levels": "The same sum, on ωB97X-D3(BJ)'s orbitals in that basis, with their binding energies from PySCF's G₀W₀ (density-fitted, by analytic continuation), and with no level moved. Each estimates a band of the photoelectron spectrum, without spin–orbit coupling, though beyond about 20 eV a real band often breaks up into satellites. Levels that DFT puts deeper than 40 eV only keep DFT's energies, and are marked so. A level's make-up is Löwdin's, in the free atoms' orbitals. Each spin has levels of its own, which only roughly stand for the ion's multiplets.", "dipole_and_polarisability": "ωB97M-V without its VV10 term, in PySCF, with all electrons in x2c-TZVPPall and diffuse functions. The polarisability is the electronic part alone, from the dipole in small static fields."}, "checks_against_measurements": ["On 1 measured peak cross section of a transition metal's compound, BEB on Hartree–Fock's levels is off by 0.30 Å² (2.0%), but that is too few to judge. BEB on G₀W₀'s levels is off by 9.7%.", "The rates, and the cross sections away from the peak, aren't checked.", "On 23 measured first photoelectron bands of transition metals' compounds (mostly closed shells), G₀W₀ is off by a mean of 0.25 eV (2.6%) and at most 0.7 eV, which passes the limit of 5% that was set beforehand. Their deeper levels aren't checked.", "On 16 measured polarisabilities (of hydrides, halides, three metallocenes and OsO4), ωB97M-V is off by a mean of 0.31 Å³ (3.6%), which passes the limit of 6% that was set beforehand, as do its trends. It had no case like this one, so this counts as unchecked."], "vertical_ionisation_energy_eV": {"ωB97M-V": 9.04, "PBE0-D3(BJ)": 8.98, "r²SCAN-D4": 9.06, "B2GP-PLYP-D3(BJ)": 9.61, "CCSD(T)": 9.12}, "Hartree–Fock_orbitals_[binding_eV,kinetic_eV,electrons]": [[9.6, 51.0, 2, "moved to the ionisation energy"], [9.9, 24.2, 2], [10.9, 26.5, 1], [11.3, 20.2, 1], [11.8, 136.9, 2], [12.9, 202.9, 1], [14.5, 152.7, 1], [15.0, 199.3, 3], [16.3, 214.2, 1], [18.5, 56.6, 2], [18.9, 48.8, 1], [18.9, 55.1, 2], [19.5, 83.3, 1], [23.2, 70.4, 2], [26.1, 14.3, 2], [42.5, 78.2, 2], [76.3, 113.3, 3], [83.4, 115.0, 3], [119.8, 59.8, 1], [125.8, 60.4, 1], [310.8, 436.2, 2], [563.5, 794.4, 2]], "BEB_cross_section_Å²": {"10 eV": 0.135, "12 eV": 0.834, "15 eV": 2.1, "20 eV": 3.95, "30 eV": 6.68, "50 eV": 9.03, "70 eV": 9.65, "100 eV": 9.58, "200 eV": 8.05, "500 eV": 5.07, "1000 eV": 3.19}, "its_peak": {"eV": 80, "Å²": 9.7}, "BEB_rate_coefficient_for_Maxwellian_electrons_m³_per_s": {"kT = 2 eV": {"value": 3.9e-16, "with_the_methods'_highest_and_lowest_ionisation_energies": [3.4e-16, 4e-16]}, "kT = 3 eV": {"value": 2.7e-15, "with_the_methods'_highest_and_lowest_ionisation_energies": [2.5e-15, 2.8e-15]}, "kT = 5 eV": {"value": 1.5e-14, "with_the_methods'_highest_and_lowest_ionisation_energies": [1.5e-14, 1.5e-14]}, "kT = 10 eV": {"value": 7.1e-14, "with_the_methods'_highest_and_lowest_ionisation_energies": [6.9e-14, 7.1e-14]}}, "on_G₀W₀'s_levels": {"G₀W₀_levels_[binding_eV,kinetic_eV,electrons,make-up]": [[9.1, 75.3, 2, "65% Br 4p, 27% Co 3d"], [9.6, 39.8, 2, "88% Br 4p"], [9.6, 206.5, 1, "100% Co 3d"], [10.3, 119.9, 2, "60% Co 3d, 34% Br 4p"], [10.5, 53.9, 1, "63% Br 4p"], [11.0, 23.5, 1, "87% Br 4p"], [11.0, 211.1, 1, "100% Co 3d"], [11.4, 175.0, 2, "84% Co 3d"], [11.6, 137.8, 1, "57% Co 3d, 22% Br 4p"], [11.9, 215.5, 1, "100% Co 3d"], [16.9, 53.2, 1, "28% C 2s, 28% C 2p"], [17.0, 70.1, 1, "25% O 2p, 23% C 2p"], [17.2, 55.5, 4, "66% O 2p, 30% C 2p"], [20.3, 69.5, 2, "48% O 2p, 23% C 2s"], [22.6, 14.4, 2, "94% Br 4s"], [36.2, 79.3, 2, "57% O 2s"], [67.6, 113.5, 3, "100% Co 3p", "DFT's"], [70.6, 114.6, 3, "100% Co 3p", "DFT's"], [105.8, 59.8, 1, "99% Co 3s", "DFT's"], [108.6, 60.2, 1, "99% Co 3s", "DFT's"], [284.0, 435.4, 2, "99% C 1s", "DFT's"], [526.5, 793.7, 2, "100% O 1s", "DFT's"]], "BEB_cross_section_Å²": {"10 eV": 0.148, "12 eV": 0.878, "15 eV": 2.21, "20 eV": 4.17, "30 eV": 7.19, "50 eV": 9.86, "70 eV": 10.6, "100 eV": 10.7, "200 eV": 9.16, "500 eV": 5.84, "1000 eV": 3.68}, "its_peak": {"eV": 86, "Å²": 10.8}, "BEB_rate_coefficient_for_Maxwellian_electrons_m³_per_s": {"kT = 2 eV": 4.1e-16, "kT = 3 eV": 2.9e-15, "kT = 5 eV": 1.6e-14, "kT = 10 eV": 7.6e-14}, "agreement": "Its first level, at 9.05 eV, is 1% below ωB97M-V's vertical ionisation energy without its spin–orbit shift. Its peak is 11% above that on Hartree–Fock's levels, and its rate at kT = 3 eV is 5% above theirs."}, "in_ωB97M-V": {"dipole_moment_D": 4.1, "mean_polarisability_Å³": 10.1}, "atoms_in_ωB97X-D3(BJ)_Å": "Co 0.000 0.000 0.000; Br 1.473 -1.563 0.760; C -1.180 1.248 -0.620; O -1.910 2.022 -1.006", "run_times": ["ωB97X-D3(BJ) relaxations of a neutral species, with its vibrations, and its single points in four functionals and with spin–orbit coupling, and its ions at that structure, its Hartree–Fock orbitals and its dipole in small fields, in PySCF (4 atoms): 1,522 s on 4 vCPUs (AMD EPYC).", "ωB97X-D3(BJ) single points of a neutral and its cation, with the neutral's Hartree–Fock orbitals and G0W0 levels, in PySCF (4 atoms): 78 s on 4 vCPUs (AMD EPYC)."]}